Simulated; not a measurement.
{"formula": "Sr3Ag2Bi4", "space_group": "C2/m", "property": "relaxed structure and formation energy", "method": {"name": "r²SCAN+rVV10", "program": "dft"}, "notes": ["A learned potential took the relaxation's first steps, and DFT finished it. No distortion of lower symmetry was looked for, except any that an order of spins or orbitals brings, so the crystal may be unstable against one.", "The hull is built from a list of measured and predicted phases of these elements, in the same method. Most of those were relaxed by a learned potential and then loosely by DFT, which in a few left the potential's cell as it was.", "In our tests the cohesive energies of 22 transition metals missed by 0.4 eV per atom on average, and a compound carries its elements' errors in proportion.", "Without spin–orbit coupling, which lowers free atoms of Tl, Pb, Bi and Po, the cohesive energy is too high.", "A label such as Sr1 counts that element's sites, in the structure's order.", "The formation energy is relative to fcc Sr (ferromagnetic in r²SCAN+rVV10, unlike the real metal; the moments lower that metal by about 8 meV per Sr atom), fcc Ag and rhombohedral Bi.", "Our list of phases has no other structure of this formula, so none was compared."], "caution": "Some of these results are doubtful; see the notes after them.", "structure": {"cell": {"a": 12.883, "b": 4.785, "c": 9.503, "beta": 107.19}, "sites": [["Sr", "2a", 0, 0, 0], ["Sr", "4i", 0.3753, 0, 0.3096], ["Ag", "4i", 0.2891, 0, 0.6044], ["Bi", "4i", 0.0797, 0, 0.3755], ["Bi", "4i", 0.2941, 0, 0.9161]], "relaxed_in": "r²SCAN+rVV10", "before_relaxation": {"source": "a calculated one from the Alexandria database", "space_group": "C2/m", "cell": {"a": 12.918, "b": 4.872, "c": 9.643, "beta": 106.33}, "sites": [["Sr", "2a", 0, 0, 0], ["Sr", "4i", 0.3731, 0, 0.3051], ["Ag", "4i", 0.2898, 0, 0.6027], ["Bi", "4i", 0.078, 0, 0.3782], ["Bi", "4i", 0.2956, 0, 0.9135]]}}, "values": {"formation_energy_eV_per_atom": -0.645, "energy_above_hull_meV_per_atom": 72, "cohesive_energy_eV_per_atom": 3.13, "band_gap_eV": 0.0, "states_at_fermi_level_per_eV_per_atom": null, "unenhanced_sommerfeld_coefficient_mJ_per_K2_per_mol_of_atoms": null, "density_g_per_cm3": 7.8, "volume_Å3_per_atom": 31.09, "magnetic_order": "none", "formation_energy_with_spin_orbit_eV_per_atom": -0.639, "band_gap_with_spin_orbit_eV": 0.0, "states_at_fermi_level_with_spin_orbit_per_eV_per_atom": null, "dimensions_of_bonding": 3, "is_polar": false, "nearest_neighbours_Å": {"Ag–Bi": 2.9, "Sr–Ag": 3.3, "Sr–Bi": 3.41}, "neighbours": {"Sr1": "8 Bi (2 at 3.41, 4 at 3.48 and 2 at 4.10 Å)", "Sr2": "3 Ag (1 at 3.30 and 2 at 3.45 Å), 8 Bi at 3.48 to 4.04 Å and 1 Sr at 4.07 Å", "Ag": "4 Bi (2 at 2.90, 1 at 2.92 and 1 at 2.94 Å), 2 Ag at 3.08 Å and 3 Sr (1 at 3.30 and 2 at 3.45 Å)", "Bi1": "3 Ag (2 at 2.90 and 1 at 2.92 Å), 5 Sr (1 at 3.41, 2 at 3.48 and 2 at 3.74 Å) and 1 Bi at 3.56 Å [1 more Sr at 4.04 Å]", "Bi2": "1 Ag at 2.94 Å, 2 Bi at 3.26 Å and 6 Sr (5 at 3.48 to 3.57 and 1 at 4.10 Å)"}, "lowest_mixture_of_other_formulas": [{"formula": "SrAgBi", "space_group": "P6_3/mmc", "share_of_atoms": 0.667, "formation_energy_eV_per_atom": -0.714, "structure_is_from": "the Materials Project"}, {"formula": "SrBi2", "space_group": "P2_1/m", "share_of_atoms": 0.333, "formation_energy_eV_per_atom": -0.726, "structure_is_by_analogy": true}], "energy_above_that_mixture_meV_per_atom": 72}, "notes_on_the_results": {"notes": ["The values with spin–orbit coupling rest on a further run, with no atom moved. All the others leave it out. Its states at the Fermi level have no value with spin–orbit coupling, since the further runs, on their own k-points, don't agree well enough with the ground state.", "No moments survive from a start with parallel spins.", "It has no gap, as the valence and conduction bands overlap, by at least 0.18 eV.", "With spin–orbit coupling it has no gap, as the valence and conduction bands overlap by at least 0.11 eV. Without it there is none, as they overlap by at least 0.18 eV. The two overlaps come from different k-points, so a change in them needn't all be the coupling's.", "Its bands, in r²SCAN+rVV10, touch or overlap only slightly, and that functional can close a real gap.", "No value is given for the states at the Fermi level or the Sommerfeld coefficient, since the k-mesh may be too coarse for them."], "on_the_method": {"known_error": "On compounds with a large volume per atom in our tests, it missed measured formation enthalpies by 0.06 eV per atom and volumes by 1.7% on average. Its competing phases and elements may have used any of our builds. Put on one zero, their energies agreed within 0.13 meV per atom in nine of ten, but about one magnetic run in fifty ended in another state."}}, "run_times": {"relaxation_and_ground_state": ["The learned potential PET-MAD, first guess at the structure, which DFT may not use (9 atoms): 11 s on 4 vCPUs (AMD EPYC).", "r²SCAN+rVV10 single point, 2 runs (9 atoms): 14 s (36 k-points, spin-polarised) and 16 s (120 k-points, light settings) on 4 vCPUs (AMD EPYC).", "r²SCAN+rVV10 single point, 2 runs (9 atoms): 11 s (120 k-points, spin-polarised, light settings) and 16 s (384 k-points) on 16 vCPUs (AMD EPYC).", "r²SCAN+rVV10 relaxation (9 atoms, 144 k-points, 6 steps): 19 s on 16 vCPUs (AMD EPYC).", "r²SCAN+rVV10 single point with band energies, 3 runs (9 atoms, 180 k-points): from 11 s (bands at 47 k-points) to 17 s (bands at 252 k-points) on 16 vCPUs (AMD EPYC), summing to 40 s.", "r²SCAN+rVV10 single point with density of states (9 atoms, 81 k-points, 648-point k-mesh for the density of states): 10 s on 16 vCPUs (AMD EPYC).", "r²SCAN+rVV10+SOC single point with density of states (9 atoms, 81 k-points, 648-point k-mesh for the density of states): 56 s on 16 vCPUs (AMD EPYC).", "r²SCAN+rVV10+SOC single point with band energies (9 atoms, 81 k-points, bands at 13 k-points): 16 s on 16 vCPUs (AMD EPYC).", "Together these used 48 vCPU-minutes."]}}